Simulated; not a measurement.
{"step": "cyclo[C(CH2CH)CH(O)CHCHCHCH]* → cyclo[C(CHCH)CH(O)CHCHCHCH]* + H*", "face": "Ru(10-11)", "about": "Part of a network of reactions for the thermal atomic layer deposition of Ru on itself. The slab was cut from the crystal at rev-vdW-DF2's lattice (a = 2.711, c = 4.276 Å), and is 6.5 Å thick, with its lowest 50% of atoms held. In rev-vdW-DF2 its surface energy is 10% above that of the lowest face that was tried, (0001). In rev-vdW-DF2's tests of this slab with Cl, CO and an adatom, a finer k-mesh than the energies' moved an energy of adsorption by up to 0.02 eV (1.0%), a wider cell (where the site was the same) by 0.008 eV (0.4%), and more held layers by 0.09 eV (4.8%), where the percentages are of those energies' mean size.", "method": "Plane-wave PAW DFT in our DFT code. rev-vdW-DF2 made the structures and vibrations, from starts that learned potentials proposed, and r²SCAN+rVV10, optB88-vdW and RPBE are single points on those structures. optB88-vdW is close kin to rev-vdW-DF2, so their agreement shows little, and RPBE has no dispersion, so it binds large fragments too weakly. A star marks what is adsorbed. Each fragment is alone in its cell on a clean face, where a film that grows is crowded and rough. Energies are electronic, with no zero-point energy unless they say so. The slab is Ru56, with its lowest 28 atoms held, in a cell of 0.93 nm² by 22.5 Å, with a dipole correction. Its k-mesh is 2×2 shifted for structures and 3×3 for energies, which are extrapolated from a Gaussian smearing of 0.2 eV. Each energy had a search for lower electronic states. rev-vdW-DF2's also tested for a magnet, and the other methods have spin only where it found one. Wavenumbers are with the slab held still, so by the reduced mass the stretch of a bond to one of its atoms is too low, by up to about half where that atom is much the lighter. Reactants and products are each at their lowest found, and apart, from runs that aren't among those timed here. Atoms count as bonded within 1.22 times the sum of their covalent radii plus 0.1 Å, and hollows of different stacking aren't told apart.", "search": "The learned potential PET-MAD began 18 scans and 40 guesses with the bonds half made, and refined the lowest, which it also tried at 24 other places. Another learned potential climbed from 32 copies of the lowest tops. DFT tried 4 of the lowest paths, and a lower one may exist. Moves between sites and conformers are taken to be faster than the step. One calculator jumped between all these structures, which is the likely cause of any warning on its trajectory's energy.", "known_errors": ["Against 15 barriers of small molecules on Ru, Rh, Ir and NiAl, derived from measurements (three are those of functionals that match molecular beams, one of them RPBE), the mean absolute error was 0.41 eV (46% of the mean size) in rev-vdW-DF2, 0.50 (55%) in r²SCAN+rVV10, 0.35 (39%) in optB88-vdW and 0.16 (18%) in RPBE. On average rev-vdW-DF2 put the 7 from the gas 0.56 eV (77%) too low, the 5 splittings on the surface 0.29 eV (31%) too low and the 3 recombinations 0.28 eV (22%) too high. In rev-vdW-DF2, 29 differences between them of over 0.2 eV (0.87 on average) were 58% off, and 86% had the right sign. So rev-vdW-DF2 missed our pass mark (0.2 eV and 25%, with differences under 50% off and 85% right in sign). RPBE met it. Trends between faces are barely tested. No measured case had a halogen, a precursor or a large ligand, or was on Mo or a silicide.", "A random 162 steps were searched again on PET-MAD alone, about three times as hard and from another seed. In rev-vdW-DF2 its top was over 0.1 eV lower (about 14% of a typical barrier) in 24, and that much higher in 11. Only 10 of the lower ones were converged saddles that lead to the products, and those were at most 0.5 eV lower.", "As a test of the program alone, VASP made r²SCAN+rVV10 single points on the same structures for 1099 steps of smaller fragments without spin. Its barriers differed from our DFT code's by a mean 0.004 eV (0.6% of their mean size), and by at most 0.03."], "outcome": "The top is a saddle that was converged on DFT's forces, with a negative curvature along its mode. DFT relaxations from its two sides gave the structures before and after it. Those could stop at 0.05 eV/Å, so either may be a shelf and no true minimum.", "top_above_the_reactants_eV": {"rev-vdW-DF2": 0.31, "r²SCAN+rVV10": 0.33, "optB88-vdW": 0.41, "RPBE": 0.31, "range": "0.10 eV, 29% of their mean size (0.10 eV without RPBE)"}, "reaction_energy_eV": {"rev-vdW-DF2": -0.6, "r²SCAN+rVV10": -0.7, "optB88-vdW": -0.46, "RPBE": -0.44, "range": "0.26 eV, 47% of their mean size (0.24 eV without RPBE)", "signs": "agree"}, "rates": {"about": "By transition-state theory, at kT/h over the highest in free energy of the top and the two sides, with no tunnelling, diffusion or count of equivalent paths. Where two fragments meet, a constant is per site, and is to be multiplied by both coverages. The adsorbate's atoms vibrate harmonically on a rigid slab, with imaginary modes and those under 50 cm⁻¹ raised to that, which understates the entropy of what is loosely bound.", "°C": [200, 300, 400], "forward": {"rev-vdW-DF2_zero_point_change_to_the_top_eV": -0.14, "rev-vdW-DF2_prefactor_over_the_top_at_300_°C_per_s": "7.2e+12", "log10_rate_constant_per_s": {"rev-vdW-DF2": [10.9, 11.3, 11.6], "r²SCAN+rVV10": [10.8, 11.2, 11.5], "optB88-vdW": [9.9, 10.5, 10.9], "RPBE": [11.0, 11.4, 11.6], "range": [1.1, 0.9, 0.7], "range_without_RPBE": [1.0, 0.8, 0.7]}}, "backward": {"rev-vdW-DF2_zero_point_change_to_the_top_eV": 0.02, "rev-vdW-DF2_prefactor_over_the_top_at_300_°C_per_s": "9.6e+12", "log10_rate_constant_per_s": {"rev-vdW-DF2": [3.0, 4.8, 6.0], "r²SCAN+rVV10": [1.8, 3.8, 5.2], "optB88-vdW": [3.4, 5.1, 6.3], "RPBE": [4.7, 6.2, 7.2], "range": [2.9, 2.4, 2.0], "range_without_RPBE": [1.6, 1.3, 1.1]}}}, "in_rev-vdW-DF2": {"apart": {"cyclo[C(CH2CH)CH(O)CHCHCHCH]*": "C to 2 Ru; C to 1 Ru (×5); O to 2 Ru", "cyclo[C(CHCH)CH(O)CHCHCHCH]*": "C to 2 Ru (×2); C to 1 Ru (×5); O to 2 Ru", "H*": "H to 3 Ru"}, "along_the_path": {"before": {"eV_against_the_top_on_the_structures_mesh": -0.22, "parting_C3–H5_Å": 1.11, "bonded": "C to 3 Ru; C to 1 Ru (×4); C to 2 Ru; O to 1 Ru"}, "top": {"eV_against_the_top_on_the_structures_mesh": 0.0, "parting_C3–H5_Å": 1.5, "bonded": "C to 3 Ru; C to 1 Ru (×5); H to 1 Ru; C to 2 Ru; O to 1 Ru"}, "after": {"eV_against_the_top_on_the_structures_mesh": -0.75, "parting_C3–H5_Å": 2.75, "bonded": "C to 3 Ru; C to 1 Ru (×5); H to 2 Ru; C to 2 Ru; O to 1 Ru"}}, "at_the_top": {"bonds_to_the_slab_Å": {"C1–Ru(s)": [2.04, 2.15, 2.52], "C3–Ru(s)": [2.25], "H5–Ru(s)": [1.69], "C6–Ru(s)": [2.13], "C7–Ru(s)": [2.39, 2.52], "C9–Ru(s)": [2.26], "C11–Ru(s)": [2.21], "C13–Ru(s)": [2.16], "O17–Ru(s)": [1.96]}, "own_bonds_Å": {"C1–C3": 1.47, "C3–C6": 1.51, "C6–C7": 1.46, "C7–C9": 1.44, "C9–C11": 1.46, "C11–C13": 1.46, "C6–C15": 1.54, "C13–C15": 1.52, "C15–O17": 1.41}, "bader_charge_e": -1.27, "bader_charges_e": {"C1": -0.38, "C3": -0.06, "C6": -0.11, "C7": -0.13, "C9": -0.12, "C11": -0.14, "C13": -0.13, "C15": 0.54, "O17": -0.96}, "work_function_eV": {"clean": 5.2, "with_it": 4.27}, "d_band_centre_of_the_bonded_atoms_when_clean_eV": -1.38, "largest_move_of_a_slab_atom_Å": 0.15, "wavenumbers_cm-1": "751i 101 131 172 275 322 329 335 386 431 450 466 478 504 518 539 557 635 661 695 726 750 775 808 843 900 926 967 986 1007 1056 1068 1089 1114 1131 1204 1215 1244 1272 1279 1307 1350 1371 1784 2761 2814 2922 2925 2966 3028 3066", "structure_Å": "C1 0.00 0.00 1.48; H2 0.32 -0.87 2.11; C3 0.23 1.31 2.09; H4 0.71 1.31 3.09; H5 1.51 1.89 1.57; C6 -0.72 2.45 1.84; C7 -2.16 2.23 1.93; H8 -2.49 1.23 2.23; C9 -3.08 3.33 2.07; H10 -4.01 3.16 2.61; C11 -2.59 4.70 1.96; H12 -3.21 5.47 2.45; C13 -1.15 4.94 1.90; H14 -0.84 5.90 2.32; C15 -0.24 3.81 2.37; H16 -0.24 3.77 3.49; O17 1.09 4.07 1.98; Ru(s) -1.00 -0.25 -0.28; Ru(s) 1.29 1.05 0.12; Ru(s) 1.24 -1.62 0.01; Ru(s) -0.95 2.47 -0.27; Ru(s) -3.65 2.43 0.07; Ru(s) -3.66 5.19 0.08; Ru(s) -1.00 5.18 -0.25; Ru(s) 1.35 3.87 0.05"}}, "run_times": ["a search for a fragment's poses with the learned potential PET-MAD (73 atoms): 714 s on 16 vCPUs (AMD EPYC).", "a search for a step's saddles with the learned potential PET-MAD (73 atoms): 956 s on 16 vCPUs (Intel Xeon).", "rev-vdW-DF2 search for a saddle and its ends in our DFT code, with the learned potential PET-MAD choosing the steps, 2 runs (73 atoms): 1,244 to 1,955 s each on 16 vCPUs (Intel Xeon).", "rev-vdW-DF2 relaxation of a slab in our DFT code (56 atoms): 27 s on 16 vCPUs (AMD EPYC).", "rev-vdW-DF2 single point on a slab in our DFT code, with a search for lower electronic states, 3 runs (56 to 73 atoms): 19 to 218 s each on 16 vCPUs (AMD EPYC).", "r²SCAN+rVV10 single point on a slab in our DFT code, with a search for lower electronic states, 2 runs (56 to 73 atoms): 110 to 134 s each on 16 vCPUs (AMD EPYC).", "optB88-vdW single point on a slab in our DFT code, with a search for lower electronic states, 2 runs (56 to 73 atoms): 45 to 50 s each on 16 vCPUs (AMD EPYC).", "RPBE single point on a slab in our DFT code, with a search for lower electronic states, 2 runs (56 to 73 atoms): 39 to 65 s each on 16 vCPUs (AMD EPYC, Intel Xeon).", "searches for saddles and their ends with a learned potential, and not DFT (73 atoms): 14 s on one shared H100.", "rev-vdW-DF2 force constants of an adsorbate by finite differences in our DFT code, 3 runs (73 atoms): 285 to 974 s each on 16 vCPUs (AMD EPYC, Intel Xeon)."]}